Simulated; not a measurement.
{"what": "The least recoil energy that knocks WH off a surface, as in sputtering and in the ion step of plasma atomic layer etching", "surface": "bare W(110), then modified (added H: 24 in the cell, or 28.3 per nm²)", "kick": "It's given to the group WH, led by its W, along the outward normal.", "series": "Other records change the material, its ending, the modifier, its coverage, the kicked atoms or the angle.", "method": "Born–Oppenheimer molecular dynamics in plane-wave PAW DFT, with r²SCAN in VASP, a cutoff of 400 eV and no dipole correction. It has a shifted 2×2 mesh, Gaussian smearing of 0.2 eV, whose free energy it follows, and the PAW files H and W.", "search": "The kicked atoms are given one common velocity, and the rest start still, at 0 K. Velocity Verlet moves them on VASP's forces, with no thermostat and a time step that keeps each move under about 0.1 Å. As bonds stretch, the electrons are solved again from spin-polarised starts, and a lower state is taken. A trial near the threshold then goes back to about where that state became the lower. The energy that it still gains is added to the outward motion of the kicked atoms and their ligands. A trial ends once the leading atom has turned back, or has come clear, with whatever it carries, by 2.5 Å more than the covalent radii's sum and at least 4 Å, or by 0.8 Å less once it's over the whole slab and pulled by under 0.2 eV/Å. One that does neither in 1.6 ps or 700 steps, or that nears the slab's next image, counts as not leaving. One that is clear counts as leaving if it has energy to spare. That is its kinetic energy along the normal, less the binding that remains and the numerical drift of the total energy, of which a hot molecule, or one with atoms that weren't kicked, is charged only its rise's share. The binding comes from the slab and the fragment calculated apart, each neutral and as it stands. Kicks are tried until one that takes it off and one that doesn't lie within 6%. That assumes that a stronger kick never does less, which can fail where the atom runs into others or can take them with it. Where that seemed likely, a weaker kick was tried too.", "limits": "This is one site and one direction, and counts only the first flight. What leaves is taken to be neutral, and the electrons stay in their lowest state that was found. Their total spin is free to change, which a real flight may be too quick for, and would then cost more. There are no vibrations, which would spread the threshold, and no spin–orbit coupling, which would lower it for a heavy open-shell atom. It isn't the ion energy at which sputtering begins, since an ion passes on only part of its energy, and that has to be turned outwards.", "check_against_measurements": "Three thresholds in r²SCAN were checked against electron-beam damage. A threshold's largest part is the energy to free an atom, which was checked by 24 elements' cohesive energies, without zero-point or spin–orbit terms. In r²SCAN those are a mean of 0.36 eV (6%) off, and the differences between elements 0.51 eV (25%), of which 94% have the right sign. The three thresholds meet the marks that were set beforehand, but those differences miss theirs, of 20%, so a comparison between elemental solids is rough. W's own cohesive energy is 8.06 eV, 9.4% under the measured one (Kittel, 2005). Its bonds to other elements weren't checked.", "slab": "W₆₀H₂₄, over 85 Å². The slab was cut from the bulk crystal, with 5 atomic layers. The lowest 2 are held at the bulk's places. The modified layer is the lowest, in r²SCAN+rVV10 in our DFT code, of those that learned potentials proposed after 25,112 trial structures. A plasma leaves a layer that is less ordered, and often thicker. Its lattice is r²SCAN+rVV10's, from our DFT code. Its free atoms were relaxed in r²SCAN in VASP, to a largest force of 0.04 eV/Å.", "threshold_in_r²SCAN": {"eV": 11.0, "between_eV": [10.69, 11.28], "found": "as the middle of those two kicks, to within 2.7%", "the_W_leaves_just_above_it_as": "WH₄"}, "the_kicked_atoms": {"about": "In r²SCAN, before the kick. Bonds are judged by distance, up to 1.25 times the covalent radii's sum, but none is counted between a compound's cations, and only one for an H on a non-metal. Bader's charges scatter by about 0.1 e between like atoms.", "kicked_mass_Da": 184.8, "depth_of_the_W_under_the_highest_atom_Å": 1.73, "bonds_to_the_rest_Å": {"W–W": [2.73, 2.74, 2.76, 2.82, 2.83, 2.86, 3.14, 3.16, 3.2, 3.24], "W–H": [1.84, 1.86, 1.88, 1.9]}, "bonds_within_the_group_Å": {"W–H": [1.73]}, "in_the_way": "Going straight, a kicked W would pass 1.40 Å from H 42. They're 1.90 Å apart at rest, and their covalent radii sum to 1.93. So it probably has to squeeze past, and the threshold may not be a measure of its bonds alone.", "Bader_charges_e": {"the_kicked_W": 0.55, "the_whole_group": 0.38, "mean_of_the_atoms_that_hold_it": {"H": -0.24, "W": 0.3}}}, "frozen_removal_energy": {"about": "The energy to take the kicked atoms far away with every atom frozen, theirs and the slab's, as single points on the r²SCAN structure. The slab and the free atoms are each neutral, and each the lowest that a few starting spins led to. The other methods start from r²SCAN's electronic states, and only rVV10 has long-range dispersion. Nothing relaxes, so it's more than a desorption energy.", "eV": {"r²SCAN": 10.15, "r²SCAN+rVV10": 10.58, "PBEsol": 11.45, "RPBE": 9.21}, "the_methods": "agree that it costs energy", "spread_eV": 2.24, "spread_%_of_r²SCAN's": 22.0, "moments_in_r²SCAN_μB": {"free WH": 5, "the slab that is left": 0.01}}, "trials_in_r²SCAN": [{"kick_eV": 9.086, "outcome": "the W turned back", "after_fs": 212, "steps_calculated": 149, "highest_rise_of_the_group's_centre_Å": 2.7, "gained_by_changes_of_spin_state_eV": 0.02, "drift_of_the_total_energy_%_of_the_kick": -0.3}, {"kick_eV": 10.69, "outcome": "the W turned back", "after_fs": 338, "steps_calculated": 240, "highest_rise_of_the_group's_centre_Å": 3.48, "gained_by_changes_of_spin_state_eV": 0.01, "drift_of_the_total_energy_%_of_the_kick": 0.0}, {"kick_eV": 11.28, "outcome": "WH₄ leaves", "after_fs": 428, "steps_calculated": 304, "highest_rise_of_the_group's_centre_Å": 5.05, "kinetic_energy_along_the_normal_eV": 0.3, "binding_that_remains_eV": 0.03, "spare_eV": 0.28, "gained_by_changes_of_spin_state_eV": 0.03, "drift_of_the_total_energy_%_of_the_kick": -0.4}, {"kick_eV": 11.9, "outcome": "WH₅ leaves", "after_fs": 338, "steps_calculated": 266, "highest_rise_of_the_group's_centre_Å": 5.1, "kinetic_energy_along_the_normal_eV": 0.68, "binding_that_remains_eV": 0.05, "spare_eV": 0.63, "gained_by_changes_of_spin_state_eV": 0.04, "drift_of_the_total_energy_%_of_the_kick": -0.1}, {"kick_eV": 14.52, "outcome": "WH₃ leaves", "after_fs": 195, "steps_calculated": 146, "highest_rise_of_the_group's_centre_Å": 4.89, "kinetic_energy_along_the_normal_eV": 3.44, "binding_that_remains_eV": 0.09, "spare_eV": 3.36, "gained_by_changes_of_spin_state_eV": 0.01, "drift_of_the_total_energy_%_of_the_kick": -0.2}], "the_slowest_flight_that_left": {"about": "In r²SCAN, after the kick of 11.28 eV. The rise, the kinetic energy and the pull are along the normal, for the centre of mass of the kicked atoms with any ligands that hung on them, less any that have broken away. Their moment is that within the PAW spheres, which hold only part of it.", "columns": ["fs", "rise_Å", "kinetic_energy_eV", "the_cell's_potential_energy_eV", "pull_back_eV_per_Å", "moment_μB"], "rows": [[16.19, 0.54, 9.94, 1.12, 2.8, 0.0], [31.8, 1.02, 8.15, 2.6, 4.46, 0.0], [50.73, 1.54, 6.06, 4.43, 3.88, 1.5], [71.3, 2.01, 4.4, 5.5, 2.9, 1.92], [96.99, 2.51, 2.88, 6.58, 2.32, 1.99], [130.39, 3.01, 1.5, 8.01, 1.87, 2.36], [178.2, 3.5, 0.66, 8.92, 2.03, 1.89], [249.14, 4.0, 0.35, 7.97, 1.08, 1.84], [332.56, 4.51, 0.34, 7.97, 0.95, 1.88], [420.19, 5.01, 0.29, 8.39, -0.72, 1.91]], "hardest_pull_eV_per_Å": 4.49, "at_a_rise_of_Å": 0.98, "as_WH₄_comes_clear": {"angle_from_the_normal_deg": 46, "kinetic_energy_of_its_sideways_motion_eV": 0.32, "kinetic_energy_of_its_rotation_and_vibration_eV": 0.4, "kinetic_energy_of_the_slab_eV": 2.05, "largest_move_of_an_atom_of_the_slab_Å": 3.2}}, "tests_of_the_method": {"The frozen removal energy in r²SCAN on a shifted 4×4 mesh": {"eV": 10.1, "difference_eV": -0.05, "difference_%": -0.5}}, "structure": {"about": "In Å, with atoms counted from 0.", "cell": [[10.485, 0.0, 0.0], [-3.813, 8.088, 0.0], [0.0, 0.0, 24.8]], "symbols": ["W", "W", "W", "W", "W", "W", "W", "W", "W", "W", "W", "W", "W", "W", "W", "W", "W", "W", "W", "W", "W", "W", "W", "W", "W", "W", "W", "W", "W", "W", "W", "W", "W", "W", "W", "W", "W", "W", "W", "W", "W", "W", "H", "H", "H", "H", "H", "H", "H", "W", "W", "W", "W", "W", "W", "W", "W", "W", "W", "W", "W", "W", "W", "W", "W", "W", "W", "H", "H", "H", "H", "H", "H", "H", "H", "H", "H", "H", "H", "H", "H", "H", "H", "H"], "positions": [[-0.477, 4.718, 2.0], [0.0, 7.414, 2.0], [1.43, 0.674, 2.0], [1.906, 3.37, 2.0], [2.383, 6.066, 2.0], [4.289, 2.022, 2.0], [4.766, 4.718, 2.0], [5.242, 7.414, 2.0], [6.672, 0.674, 2.0], [7.149, 3.37, 2.0], [-2.86, 6.066, 2.0], [-0.953, 2.022, 2.0], [0.953, 5.392, 4.235], [5.242, 0.0, 4.235], [2.86, 1.348, 4.235], [3.336, 4.044, 4.235], [3.813, 6.74, 4.235], [5.719, 2.696, 4.235], [6.196, 5.392, 4.235], [0.0, 0.0, 4.235], [8.102, 1.348, 4.235], [-1.906, 4.044, 4.235], [-1.43, 6.74, 4.235], [0.477, 2.696, 4.235], [2.386, 6.066, 6.474], [6.669, 0.674, 6.474], [4.29, 2.023, 6.488], [4.765, 4.717, 6.488], [5.241, 7.41, 6.481], [7.14, 3.369, 6.47], [3.825, 6.739, 8.702], [8.099, 1.385, 8.681], [5.715, 2.705, 8.724], [6.206, 5.36, 8.718], [0.013, -0.042, 8.684], [-1.915, 4.079, 8.691], [5.251, 7.45, 10.817], [-0.929, 2.013, 10.777], [7.185, 3.333, 11.044], [-2.865, 6.057, 11.017], [1.435, 0.683, 11.017], [-0.501, 4.727, 10.776], [-3.088, 4.716, 12.322], [7.864, 7.414, 12.255], [-0.614, 8.78, 11.954], [-1.089, 6.109, 11.914], [2.621, 7.414, 12.233], [-1.647, 3.368, 11.906], [5.519, 3.296, 11.925], [9.531, 2.023, 6.478], [13.822, -3.371, 6.478], [11.436, -2.028, 6.469], [11.917, 0.68, 6.469], [12.4, 3.371, 6.47], [14.299, -0.669, 6.481], [10.97, 2.662, 8.691], [15.253, -2.733, 8.681], [12.855, -1.305, 8.685], [13.334, 1.38, 8.718], [7.153, -4.052, 8.724], [5.231, 0.001, 8.702], [12.356, 3.407, 11.044], [6.156, -1.984, 10.945], [14.289, -0.709, 10.817], [4.339, 1.967, 11.043], [8.528, -3.314, 11.043], [6.711, 0.637, 10.945], [5.396, 1.011, 12.211], [14.021, 3.444, 11.925], [4.771, 4.723, 12.762], [15.279, -1.572, 12.152], [7.168, 1.921, 12.221], [10.702, 3.372, 11.906], [7.472, -2.359, 12.212], [4.284, 2.017, 12.762], [1.658, 2.024, 12.322], [1.887, 4.819, 12.221], [-2.86, 5.971, 12.752], [-0.341, 0.631, 11.914], [-2.412, 0.224, 12.152], [7.145, 3.452, 12.77], [11.915, 0.769, 12.752], [12.395, 3.289, 12.77], [-4.629, 6.049, 11.954]], "held_atoms": [0, 1, 2, 3, 4, 5, 6, 7, 8, 9, 10, 11, 12, 13, 14, 15, 16, 17, 18, 19, 20, 21, 22, 23], "kicked_atoms": [38, 80], "direction_of_the_kick": [0, 0, 1], "moves_of_over_0.2_Å_by_the_end_of_the_trial_at_11.28_eV": {"W 38": [1.16, -1.55, 5.06], "H 42": [0.6, -0.65, -1.01], "H 43": [-0.74, 0.01, -0.27], "H 46": [0.18, 0.05, -0.13], "H 47": [0.77, -2.61, 4.33], "H 48": [0.25, -0.21, -1.41], "W 61": [-0.09, 0.08, 0.19], "W 64": [-0.05, 0.19, 0.2], "W 65": [0.14, 0.02, -0.15], "W 66": [-0.11, 0.01, -0.16], "H 67": [0.23, 0.42, 0.0], "H 68": [1.18, 0.14, 0.35], "H 69": [3.05, -3.05, 4.97], "H 71": [1.7, 1.46, 3.52], "H 72": [-0.15, -0.12, 0.2], "H 73": [1.57, 0.4, -0.11], "H 74": [-0.2, 0.09, 0.17], "H 76": [0.24, 0.06, 0.14], "H 78": [-2.0, 0.51, -0.19], "H 79": [-0.55, 2.29, -2.16], "H 80": [0.1, -2.23, 2.21], "H 82": [-0.02, 0.07, 0.19], "H 83": [0.67, -1.45, -0.14]}}, "run_times": ["r²SCAN relaxation in VASP (84 atoms): 1,071 s on 32 vCPUs (AMD EPYC).", "single point in VASP (r²SCAN), 7 runs (78 to 84 atoms): 309 to 900 s each on 32 vCPUs (AMD EPYC, Intel Xeon).", "single points of a free atom or molecule in VASP, in several spin states (r²SCAN), 4 runs (2 to 6 atoms): 127 to 339 s each on 16 vCPUs (AMD EPYC).", "a leg of a r²SCAN trajectory in VASP, 24 runs (84 atoms): 1,434 to 9,178 s each on 32 vCPUs (AMD EPYC, Intel Xeon).", "single points in VASP (r²SCAN, r²SCAN+rVV10, PBEsol, RPBE), 2 runs (82 to 84 atoms): 486 to 674 s each on 32 vCPUs (AMD EPYC, Intel Xeon).", "single points of a free atom or molecule in VASP, in several spin states (r²SCAN, r²SCAN+rVV10, PBEsol, RPBE) (2 atoms): 267 s on 16 vCPUs (AMD EPYC).", "r²SCAN single point in VASP, with Bader's charges by critic2 (84 atoms): 295 s on 32 vCPUs (AMD EPYC)."]}